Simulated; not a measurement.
{"step": "Si2H6* → SiH3SiH2* + H*", "face": "TaSi₂(10-12)", "about": "Part of a network of reactions for the thermal atomic layer deposition of TaSi2 on itself. The slab was cut from the crystal at rev-vdW-DF2's lattice (a = 4.800, c = 6.586 Å), and is 7.6 Å thick, with its lowest 52% of atoms held and Si outermost. In rev-vdW-DF2 it had the lowest surface energy of 24 endings of 6 low-index faces that aren't polar, each in its smallest cell, at chemical potentials midway between those of the film's equilibria with its two neighbouring solids. In rev-vdW-DF2's tests of this slab with Cl, CO and an adatom, a finer k-mesh than the energies' moved an energy of adsorption by up to 0.009 eV (0.6%), a wider cell (where the site was the same) by 0.01 eV (0.7%), and more held layers by 0.06 eV (3.8%), where the percentages are of those energies' mean size.", "method": "Plane-wave PAW DFT in our DFT code. rev-vdW-DF2 made the structures and vibrations, from starts that learned potentials proposed, and r²SCAN+rVV10, optB88-vdW and RPBE are single points on those structures. optB88-vdW is close kin to rev-vdW-DF2, so their agreement shows little, and RPBE has no dispersion, so it binds large fragments too weakly. A star marks what is adsorbed. Each fragment is alone in its cell on a clean face, where a film that grows is crowded and rough. Energies are electronic, with no zero-point energy unless they say so. The slab is Ta27Si60, with its lowest 45 atoms held, in a cell of 1.53 nm² by 25 Å, with a dipole correction. Its k-mesh is 2×2 shifted for structures and 3×3 shifted for energies, which are extrapolated from a Gaussian smearing of 0.2 eV. Each energy had a search for lower electronic states. rev-vdW-DF2's also tested for a magnet, and the other methods have spin only where it found one. Wavenumbers are with the slab held still, so by the reduced mass the stretch of a bond to one of its atoms is too low, by up to about half where that atom is much the lighter. Reactants and products are each at their lowest found, and apart, from runs that aren't among those timed here. For a metal complex that any cycle doses, a whole silane, H2, O2, O3 and N2O, that is only among the forms in which it lands from the gas. Free molecules and solids were relaxed in rev-vdW-DF2 too, in cells and meshes of their own, and each method has one cutoff for them and the slab. Atoms count as bonded within 1.22 times the sum of their covalent radii plus 0.1 Å, and hollows of different stacking aren't told apart.", "search": "The learned potential PET-MAD began 18 scans and 40 guesses with the bonds half made, and refined the lowest, which it also tried at 24 other places. Another learned potential climbed from 32 copies of the lowest tops. DFT tried 4 of the lowest paths, and a lower one may exist. Moves between sites and conformers are taken to be faster than the step. One calculator jumped between all these structures, which is the likely cause of any warning on its trajectory's energy.", "known_errors": ["Against 15 barriers of small molecules on Ru, Rh, Ir and NiAl, derived from measurements (three are those of functionals that match molecular beams, one of them RPBE), the mean absolute error was 0.41 eV (46% of the mean size) in rev-vdW-DF2, 0.50 (55%) in r²SCAN+rVV10, 0.35 (39%) in optB88-vdW and 0.16 (18%) in RPBE. On average rev-vdW-DF2 put the 7 from the gas 0.56 eV (77%) too low, the 5 splittings on the surface 0.29 eV (31%) too low and the 3 recombinations 0.28 eV (22%) too high. In rev-vdW-DF2, 29 differences between them of over 0.2 eV (0.87 on average) were 58% off, and 86% had the right sign. So rev-vdW-DF2 missed our pass mark (0.2 eV and 25%, with differences under 50% off and 85% right in sign). RPBE met it. Trends between faces are barely tested. No measured case had a halogen, a precursor or a large ligand, or was on Mo or a silicide.", "A random 162 steps were searched again on PET-MAD alone, about three times as hard and from another seed. In rev-vdW-DF2 its top was over 0.1 eV lower (about 14% of a typical barrier) in 24, and that much higher in 11. Only 10 of the lower ones were converged saddles that lead to the products, and those were at most 0.5 eV lower.", "As a test of the program alone, VASP made r²SCAN+rVV10 single points on the same structures for 1099 steps of smaller fragments without spin. Its barriers differed from our DFT code's by a mean 0.004 eV (0.6% of their mean size), and by at most 0.03."], "outcome": "The top is a saddle that was converged on DFT's forces, with a negative curvature along its mode. DFT relaxations from its two sides gave the structures before and after it. Those could stop at 0.05 eV/Å, so either may be a shelf and no true minimum. The saddle's mode hardly changes the reacting Si–H distance, so it's mainly another motion, such as a turn, a slide or an approach to the slab.", "top_above_the_reactants_eV": {"rev-vdW-DF2": 0.17, "r²SCAN+rVV10": 0.21, "optB88-vdW": 0.18, "RPBE": 0.16, "range": "0.05 eV, 28% of their mean size (0.04 eV without RPBE)"}, "top_above_the_free_molecule_eV": {"rev-vdW-DF2": -1.24, "r²SCAN+rVV10": -1.38, "optB88-vdW": -0.98, "RPBE": -0.28, "range": "1.10 eV, 113% of their mean size (0.40 eV without RPBE)", "signs": "agree"}, "rates": {"about": "By transition-state theory, at kT/h over the highest in free energy of the top and the two sides, with no tunnelling, diffusion or count of equivalent paths. Where two fragments meet, a constant is per site, and is to be multiplied by both coverages. The adsorbate's atoms vibrate harmonically on a rigid slab, with imaginary modes and those under 50 cm⁻¹ raised to that, which understates the entropy of what is loosely bound.", "°C": [200, 300, 400], "forward": {"rev-vdW-DF2_zero_point_change_to_the_top_eV": -0.09, "rev-vdW-DF2_prefactor_over_the_top_at_300_°C_per_s": "1.7e+13", "log10_rate_constant_per_s": {"rev-vdW-DF2": [12.3, 12.5, 12.7], "r²SCAN+rVV10": [11.8, 12.2, 12.4], "optB88-vdW": [12.1, 12.4, 12.6], "RPBE": [12.4, 12.6, 12.8], "range": [0.6, 0.4, 0.4], "range_without_RPBE": [0.5, 0.3, 0.3]}}, "backward": {"rev-vdW-DF2_zero_point_change_to_the_top_eV": 0.0, "rev-vdW-DF2_prefactor_over_the_top_at_300_°C_per_s": "4.5e+13", "log10_rate_constant_per_s": {"rev-vdW-DF2": [6.8, 8.1, 9.0], "r²SCAN+rVV10": [5.4, 6.9, 8.0], "optB88-vdW": [8.4, 9.4, 10.1], "RPBE": [8.1, 9.1, 9.9], "range": [3.0, 2.5, 2.1], "range_without_RPBE": [3.0, 2.5, 2.1]}}, "from_the_gas": {"about": "Of an ideal gas that is trapped at every collision, and then either leaves or takes this step, on 15 sites a nm².", "collisions_per_site_and_s_at_10_Pa": [10000.0, 9300.0, 8600.0], "log10_chance_per_collision": {"rev-vdW-DF2": [0.0, 0.0, 0.0], "r²SCAN+rVV10": [0.0, 0.0, 0.0], "optB88-vdW": [0.0, 0.0, 0.0], "RPBE": [-0.9, -1.3, -1.7], "range": [0.9, 1.3, 1.7], "range_without_RPBE": [0.0, 0.0, 0.0]}}}, "in_rev-vdW-DF2": {"apart": {"Si2H6*": "Si to 1 Si and 2 Ta; H to 1 Ta; Si to 1 Si and 1 Ta; H to 1 Si", "H*": "H to 1 Si and 1 Ta", "SiH3SiH2*": "Si to 2 Si and 1 Ta; H to 1 Ta (×3); Si to 2 Si and 2 Ta"}, "along_the_path": {"before": {"eV_against_the_top_on_the_structures_mesh": -0.16, "parting_Si5–H7_Å": 1.77, "bonded": "Si to 1 Si and 2 Ta; H to 1 Ta; Si to 1 Si and 1 Ta; H to 1 Si"}, "top": {"eV_against_the_top_on_the_structures_mesh": 0.0, "parting_Si5–H7_Å": 2.35, "bonded": "Si to 1 Si and 2 Ta; H to 1 Ta; Si to 1 Si and 1 Ta; H to 1 Si"}, "after": {"eV_against_the_top_on_the_structures_mesh": -0.3, "parting_Si5–H7_Å": 2.44, "bonded": "Si to 1 Si and 2 Ta; H to 1 Si and 1 Ta; Si to 1 Si and 1 Ta; H to 1 Si"}}, "at_the_top": {"bonds_to_the_slab_Å": {"Si1–Ta(s)": [2.63, 2.75], "Si1–Si(s)": [2.73], "H3–Ta(s)": [1.86], "Si5–Ta(s)": [2.52], "Si5–Si(s)": [2.6], "H7–Si(s)": [1.54]}, "own_bonds_Å": {"Si1–H2": 1.51, "Si1–H4": 1.52, "Si1–Si5": 2.64, "Si5–H6": 1.5, "Si5–H8": 1.5}, "bader_charge_e": -1.1, "bader_charges_e": {"Si1": 1.16, "H2": -0.64, "H3": -0.35, "H4": -0.63, "Si5": 1.25, "H6": -0.64, "H7": -0.61, "H8": -0.63}, "work_function_eV": {"clean": 4.94, "with_it": 4.77}, "d_band_centre_of_the_bonded_atoms_when_clean_eV": 0.62, "largest_move_of_a_slab_atom_Å": 0.2, "wavenumbers_cm-1": "566i 77 134 143 231 270 329 426 437 456 478 527 571 589 601 653 899 925 1536 1860 1981 2030 2104 2114", "structure_Å": "Si1 0.00 0.00 1.19; H2 -1.21 -0.49 1.96; H3 -0.35 1.93 0.62; H4 0.88 0.60 2.28; Si5 1.82 -1.84 1.73; H6 3.01 -1.25 2.42; H7 3.18 -3.75 1.55; H8 1.10 -2.68 2.74; Ta(s) -0.15 1.27 -1.11; Ta(s) 1.20 -1.59 -0.70; Si(s) 2.29 0.83 -0.03; Si(s) 2.81 -3.58 0.07"}}, "notes": ["Past the top further bonds part, to give SiH2SiH2* + 2 H*, so the path doesn't end at the equation's products, and any backward rate follows only from detailed balance."], "doubts": ["Some of these results are doubtful; see the notes after them."], "notes_on_the_results": {"doubts": ["On PET-MAD the molecule broke as it landed in 13 of 40 tries, so it probably also has a faster way to split than this one."]}, "run_times": ["a search for a fragment's poses with the learned potential PET-MAD (95 atoms): 487 s on 16 vCPUs (AMD EPYC).", "a search for a step's saddles with the learned potential PET-MAD (95 atoms): 728 s on 16 vCPUs (AMD EPYC).", "rev-vdW-DF2 search for a saddle and its ends in our DFT code, with the learned potential PET-MAD choosing the steps, 2 runs (95 atoms): 577 to 1,421 s each on 16 vCPUs (AMD EPYC).", "rev-vdW-DF2 relaxation of a slab in our DFT code (87 atoms): 36 s on 16 vCPUs (AMD EPYC).", "rev-vdW-DF2 single point on a slab in our DFT code, with a search for lower electronic states, 3 runs (87 to 95 atoms): 24 to 409 s each on 16 vCPUs (AMD EPYC).", "r²SCAN+rVV10 single point on a slab in our DFT code, with a search for lower electronic states, 2 runs (87 to 95 atoms): 135 to 222 s each on 16 vCPUs (AMD EPYC).", "optB88-vdW single point on a slab in our DFT code, with a search for lower electronic states, 2 runs (87 to 95 atoms): 43 to 80 s each on 16 vCPUs (AMD EPYC).", "RPBE single point on a slab in our DFT code, with a search for lower electronic states, 2 runs (87 to 95 atoms): 47 to 48 s each on 16 vCPUs (AMD EPYC).", "searches for saddles and their ends with a learned potential, and not DFT (95 atoms): 7 s on one shared H100.", "rev-vdW-DF2 force constants of an adsorbate by finite differences in our DFT code, 2 runs (95 atoms): 582 to 588 s each on 16 vCPUs (AMD EPYC)."]}